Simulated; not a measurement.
{"formula": "BaZnGa2Si", "space_group": "Imm2", "property": "plasma frequency and Fermi velocity", "method": {"name": "r²SCAN", "program": "The DFT code and BoltzTraP2 26.3.1", "known_error": "In our tests on 28 metals, its plasma frequencies missed the measured ones by 13% in the median and were mostly too high, most of all in the magnets Fe and FeSn, at 1.7 and 2.6 times the measured."}, "caution": "Some of these results are doubtful; see the notes after them.", "structure": {"cell": {"a": 4.535, "b": 4.535, "c": 10.406}, "sites": [["Ba", "2a", 0, 0, 0], ["Zn", "2b", 0, 0.5, 0.2496], ["Ga", "2a", 0, 0, 0.3786], ["Ga", "2b", 0, 0.5, 0.75], ["Si", "2a", 0, 0, 0.6219]], "relaxed_in": "r²SCAN", "starting_structure": "a calculated one from the Alexandria database"}, "values": {"plasma_frequency_eV": null, "rms_fermi_velocity_1e5_m_per_s": null, "resistivity_times_mean_free_path_1e-16_ohm_m2": null}, "ground_state": {"method": "r²SCAN", "program": "dft", "energy_above_hull_meV_per_atom": 28, "magnetic_order": "none"}, "notes_on_the_results": {"notes": ["The sums over the Fermi surface are at 300 K, without spin–orbit coupling. The plasma frequency is Drude's, unscreened. All electrons are taken to have one mean free path λ, which isn't calculated. Correlations that make electrons heavier are left out. The figures below failed a check, so they are only a guide, and aren't given as values.", "The plasma frequency is 4.23 eV along b, 3.53 along a and 2.81 along c, with a root mean square of 3.57. The root-mean-square velocity is 7.04 × 10⁵ m/s. On their own k-mesh, these sums have 0.21 states per eV and atom at the Fermi level.", "The resistivity times λ is 21.9 × 10⁻¹⁶ Ω m² along b, 30.2 along a and 41.4 along c, with a harmonic mean of 29.1.", "These figures fail our check of the slopes at some points, where the interpolated ones are about 6% too shallow."]}, "run_times": {"this_property": ["r²SCAN single point with band energies, 7 runs (5 atoms, 432 k-points): from 17 s (bands at 129 k-points) to 29 s (bands at 320 k-points) on 4 vCPUs (AMD EPYC), summing to 3.0 min.", "r²SCAN single point with band energies, 8 runs (5 atoms, 432 k-points): from 14 s (bands at 787 k-points) to 40 s (bands at 2,918 k-points) on 16 vCPUs, summing to 4.1 min.", "BoltzTraP2, band interpolation and Boltzmann transport, 4 runs (5 atoms, 4 bands): from 8 s (308 irreducible k-points) to 35 s (2,226 irreducible k-points) on 4 vCPUs (AMD EPYC), summing to 63 s.", "BoltzTraP2, band interpolation and Boltzmann transport, 2 runs (5 atoms, 4 bands): 97 s (5,836 irreducible k-points) and 10 min (13,133 irreducible k-points) on 32 vCPUs.", "Together these used 7.8 vCPU-hours."]}}